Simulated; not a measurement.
{"formula": "Mg2SnSiP4", "space_group": "I-4", "property": "point defect", "of": {"defect": "Al on Mg's site", "site": ["Mg", "2a", 0, 0, 0]}, "method": {"name": "r²SCAN supercell at one k-point, searched from several starting structures in PBEsol, corrected for its size, and set against HSE06's band edges", "program": "VASP 6.6.1, with our DFT code for the band edges and the permittivity, and pydefect 0.10.1 for the correction", "known_error": "Twenty donors' levels were 0.15 eV from measured ones on average, but the seven deeper than 0.1 eV were 0.4 off and the worst 1.4; formation energies were 0.5 eV off for Schottky and Frenkel pairs, nearly all in halides, and a like calculation of neutral oxygen vacancies was 0.8 eV off."}, "notes": ["Charges from +1 to −1 were calculated, in a supercell of 48 atoms whose images lie 10.7 Å apart. There, at one mean-value k-point, away from Γ, VASP relaxed nine defect structures with PBEsol, and then, with r²SCAN, the best at each charge that the defect held. A relaxation stops, often at its first step in the second functional, once it is predicted to gain under 4 meV more in the first or 8 meV in the second, and that gain is counted. One that runs out of steps may have up to 50 meV left. The size correction (after Kumagai and Oba) uses a static permittivity of 10.3 to 10.9 by axis. Of two sites it is on the one that is lowest at a charge of +1, by 0.22 eV in PBEsol. Its other charges were started only there, and on another site its levels may differ.", "Only the nearest neighbours are listed, so longer bonds may be left out.", "The remaining notes are on the crystal's structure and ground state.", "The gap in r²SCAN is typically 20 to 30% too narrow, by our tests."], "caution": "Some of these results are doubtful; see the notes after them.", "structure": {"cell": {"a": 5.8, "c": 10.888}, "sites": [["Mg", "2a", 0, 0, 0], ["Mg", "2c", 0, 0.5, 0.25], ["Sn", "2b", 0, 0, 0.5], ["Si", "2d", 0, 0.5, 0.75], ["P", "8g", 0.2287, 0.273, 0.8661]], "relaxed_in": "r²SCAN", "starting_structure": "a calculated one from the Open Quantum Materials Database"}, "values": {"host_band_gap_eV": 2.34, "stable_charges": [1, 0], "further_charges_may_be_stable": true, "transition_levels": [{"charges": "+1/0", "above_valence_band_eV": null, "below_conduction_band_eV": null}], "formation_energy_with_fermi_level_at_valence_band_top_eV": {"+1": -0.96, "0": null}, "formation_energy_with_fermi_level_in_mid_gap_eV": 0.21, "growth_for_these_energies": {"favours_the_defect": "most", "chemical_potentials_from_elements_at_0_K_eV": {"Al": -1.32, "Mg": -1.32}, "in_equilibrium_with": ["elemental Sn", "solid MgSiP₂ from the Materials Project", "solid AlP from the Materials Project", "solid MgP₄ from the Materials Project"]}, "unpaired_electrons": {"+1": 0, "0": 1}}, "ground_state": {"method": "r²SCAN", "program": "our DFT code", "energy_above_hull_meV_per_atom": 4, "magnetic_order": "none"}, "notes_on_the_results": {"notes": ["Aligned by the mean electrostatic potential, HSE06's valence-band top lies 0.29 eV below r²SCAN's, and its conduction-band bottom 0.08 eV above r²SCAN's, whose gap is 1.97 eV with the supercell's settings. These values leave out spin–orbit coupling, which hardly changes the ground state's gap. Unless it is said below, a deep level stays put while those edges move, so its depth changes by that edge's shift.", "It isn't known whether the defect can turn negative.", "At a charge of +1, it has 4 P at 2.42 Å, where Mg had 4 P at 2.53 Å. At a charge of 0 the defect has the localised electron. 32% of its orbital is on one Sn, with 41% in all on three P nearby. The Sn's 4 bonds to P, of 2.51 to 2.57 Å, lengthen by between 0.12 and 0.16 Å. The Sn moves 0.20 Å relative to those neighbours.", "These energies put the crystal 4 meV per atom above its competing phases of other formulas, which is within the functional's error, so it is taken as level with them, which narrows the chemical potentials' range or fixes them.", "The following capture's numbers are only for information, and aren't settled, since the energy of one of its two charges isn't. At a charge of 0 the defect can capture a hole from the valence-band top, which frees 2.11 eV. The atoms then move, by 3.9 amu^½ Å in mass-weighted distance, and give 0.75 eV to phonons, so the emission peaks at 1.37 eV. Of that relaxation, 0.07 eV is the correction for the cell's size, mostly for the ions' polarisation beyond it. The motion and its forces are only those within the cell. By the forces that set off that motion, the phonons' mean energy is 34 meV, and so the Huang–Rhys factor is 22. That makes the band 0.38 eV wide at half its height in the cold, and 0.49 eV at 300 K. The two states' parabolas cross 0.63 eV up, which is the classical barrier to capture without light. Any error in HSE06's gap passes into these energies.", "At a charge of −1 the extra electrons spread widely from each of the search's usual starting structures that settled in PBEsol, whose conduction band lies too low. So three distorted starting structures were relaxed again at a k-point where that band lies 0.27 eV higher. None gave a settled structure with those electrons localised in the gap. A DX centre isn't ruled out.", "At a charge of 0 the electron is loosely trapped. In our tests such ones came out up to 1.1 eV deeper than in HSE06, so that charge's energy and levels aren't settled.", "These numbers aren't settled, and are only for information. With the Fermi level at the valence-band top, the formation energy came out at 1.16 eV at a charge of 0. A localised carrier's energy is from an orbital of the distorted cell without it, and moves with its band edge from r²SCAN to HSE06. Counted from the valence-band top, the runs put the level (+1/0) at 2.11 eV.", "With the Fermi level less than 0.96 eV above the valence-band top its energy is below zero, so it would form until it had pushed the Fermi level back."]}, "run_times": {"this_property": ["Our DFT code, r²SCAN single point (8 atoms, 4×4×4 k-mesh): 6 s on 4 vCPUs (AMD EPYC).", "Our DFT code, HSE06 single point with band energies (8 atoms, 4×4×4 k-mesh, bands at 2 k-points): 41 s on 16 vCPUs (AMD EPYC).", "Our DFT code, r²SCAN single point with band energies (8 atoms, 5×5×5 k-mesh, bands at 4 k-points): 9 s on 4 vCPUs (AMD EPYC).", "Our DFT code, r²SCAN DFPT Γ-point phonons, permittivity and Born charges with their ground state (8 atoms, 75 k-points, further k-points of its own for the field's response): 23 s on 16 vCPUs (AMD EPYC).", "pydefect, finite-size charge corrections, 14 runs: 2 to 3 s each on 4 vCPUs, summing to 32 s.", "Its runs, timed or not, include those on the perfect crystal, and any on an element, but not those behind its hull of competing phases."]}}